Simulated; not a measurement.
{"formula": "MgWO3(TeO3)", "space_group": "R3", "property": "refractive index and optical absorption", "method": {"name": "r²SCAN+rVV10 by independent particles, moved to HSE06's gap, without excitons, local fields, phonons or spin–orbit coupling", "program": "dft", "known_error": "In our tests on 54 crystals with direct gaps over 1.2 eV, it missed the refractive index measured below the gap by 3% on average, while Abbe numbers were about a quarter too high, and absorption near the edge was often only half the measured."}, "notes": ["Local fields would lower the index and the absorption most for light polarised perpendicular to its layers. In our tests on four layered semiconductors, that index less the one within the layers was 0.2 to 0.6 too high, so a large birefringence may be half the real one, and a small one many times too small or of the wrong sign. If p, d or f levels of W and Te form a band edge, spin–orbit coupling mixes them, which can brighten a weak or forbidden transition, though not one that parity forbids.", "The onsets share the error of HSE06's gap. In our tests on 35 oxides of early transition metals to which it gave over 4 eV, HSE06's gap was always wider than the measured one, mostly an edge of absorption, by 1.0 eV on average.", "Coordinates of k are in the reciprocal axes of the conventional cell.", "The remaining notes are on the crystal's structure and ground state.", "In a wide-gap oxide of Ti, V, Nb, Ta, Mo or W, the gap in r²SCAN+rVV10 is typically 0 to 15% below the measured edge of absorption, by our tests."], "caution": "Some of these results are doubtful; see the notes after them.", "structure": {"cell": {"a": 5.171, "c": 16.137}, "sites": [["Mg", "3a", 0, 0, 0], ["W", "3a", 0, 0, 0.3065], ["Te", "3a", 0, 0, 0.7838], ["O", "9b", 0.003, 0.3542, 0.0609], ["O", "9b", 0.05, 0.7098, 0.9253]], "relaxed_in": "r²SCAN+rVV10", "starting_structure": "a calculated one from the Materials Project"}, "values": {"refractive_index_at_long_wavelengths": 2.03, "electronic_permittivity": 4.13, "refractive_index_at_589_nm": 2.09, "refractive_index_at_589_nm_by_polarisation": {"across c": 2.16, "along c": 1.94}, "birefringence_at_long_wavelengths": 0.203, "birefringence_at_589_nm": 0.224, "abbe_number": 25, "onset_of_direct_absorption_at_1_per_μm_eV": 4.9, "onset_above_band_gap_eV": 0.49, "onset_of_direct_absorption_at_10_per_μm_eV": 4.91, "direct_absorption_at_589_nm_per_μm": 0, "efficiency_of_an_ideal_solar_cell_0.5_μm_thick_by_direct_absorption_percent": 0.0}, "ground_state": {"method": "r²SCAN+rVV10", "program": "dft", "energy_above_hull_meV_per_atom": 114, "magnetic_order": "none"}, "notes_on_the_results": {"notes": ["Every transition is moved up by 0.93 eV, which makes the least direct gap 4.90 eV, as in HSE06. The band gap in HSE06 is 4.41 eV, and without phonons nothing is absorbed between the two.", "The transition across r²SCAN+rVV10's least direct gap, at a point near k = (0.29, −0.27, 1.28), is weak: its Kane energy 2|p|²/m is 0.74 eV, as a mean over polarisations (1.0 across c and 0.17 along c). The first transition at that point whose mean Kane energy is 1 eV or more lies 1.36 eV higher. But absorption is strong just above that gap, so the transition across the least direct gap doesn't describe the edge.", "Up to 12 eV, the mean ε₂, smoothed by 0.1 eV, has peaks of 4.0 at 5.2 eV, 7.2 at 6.5 eV, 5.6 at 7.8 eV and 3.4 at 11.5 eV.", "Spin–orbit coupling, which is left out, narrows the least direct gap by 0.21 eV, and may move the onsets by as much.", "The remaining notes are on the crystal's structure and ground state.", "Learned potentials relaxed some other structures of this formula and put them higher, and DFT didn't calculate them, so one may still be lower."]}, "run_times": {"this_property": ["HSE06 single point with band energies (9 atoms, 50 k-points, bands at 7 k-points): 16 s on 16 vCPUs (AMD EPYC).", "r²SCAN+rVV10 single point with independent-particle optics (9 atoms, 196 k-points, 71 bands, k·p interpolation between the k-points): 34 s on 4 vCPUs (AMD EPYC).", "r²SCAN+rVV10 single point with independent-particle optics (9 atoms, 196 k-points, 1 k-point for the optics, 22 empty bands): 25 s on 4 vCPUs (AMD EPYC).", "Together these used 8.2 vCPU-minutes."]}}